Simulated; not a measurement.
{"formula": "Bi3SeS3", "space_group": "P2_1/m", "property": "surface energy and work function", "of": {"face": "(1 0 -1)", "termination": "half a plane of Bi, with SeS2 at 1.72 Å beneath it as cut"}, "method": {"name": "r²SCAN+rVV10 on a slab", "program": "dft", "known_error": "In our r²SCAN tests, work functions were 0.2 eV too low on average and up to 0.7 (37 faces of 16 crystals), and five elements' mean surface energies within 21% of measurement; compounds' are untested."}, "notes": ["The surface stress is rough: in our test on one face of a metal, it went from 0.8 to 1.9 N/m with the mesh and the thickness.", "The cut leaves half of one plane on each side, and a face that ends in a whole plane can have very different values.", "The cut breaks 7.1 Bi–S (2.87 Å) and 3.5 Bi–Se (3.05 Å) bonds per nm², for the two new faces together.", "The slab is bare and stoichiometric. A learned potential (PET-OMat) chose its cut and starting positions, from which r²SCAN+rVV10 relaxed it. A reconstruction may have been missed, and no other thickness was tried.", "The values leave out spin–orbit coupling."], "caution": "Some of these results are doubtful; see the notes after them.", "values": {"surface_energy_J_per_m2": 0.13, "work_function_eV": null, "tensile_surface_stress_averaged_over_directions_N_per_m": -0.5, "outer_atoms_move_out_from_slab_middle_A": {"Bi": 0.32}}, "structure": {"cell": {"a": 8.922, "b": 3.893, "c": 11.351, "beta": 89.04}, "sites": [["Bi", "2e", 0.114, 0.25, 0.1417], ["Bi", "2e", 0.6402, 0.25, 0.1425], ["Bi", "2e", 0.6557, 0.25, 0.6092], ["Se", "2e", 0.6222, 0.25, 0.8742], ["S", "2e", 0.1235, 0.25, 0.8714], ["S", "2e", 0.1296, 0.25, 0.3771], ["S", "2e", 0.5877, 0.25, 0.3742]], "relaxed_in": "r²SCAN+rVV10", "starting_structure": "a calculated one from the Alexandria database", "slab": {"atoms": 56, "thickness_A": 13.9, "surface_cell": {"a": 7.79, "b": 14.55, "gamma": 90.0}}}, "ground_state": {"method": "r²SCAN+rVV10", "program": "dft", "energy_above_hull_meV_per_atom": 123, "magnetic_order": "none"}, "notes_on_the_results": {"notes": ["The crystal has next to no gap, but the slab has one of 1.14 eV, and its Fermi level is taken at the middle of that. So its levels are unreliable, and aren't given as values.", "Relaxing forms new Bi–Bi bonds of 2.84 Å, and doubles the face's cell.", "It moves Bi atoms by up to 2.0 Å, so the values are of a face that has rearranged, and may no longer end as it was cut.", "The atoms of so soft a crystal can stay where the learned potential left them, with forces under the limit, so the outer atoms' moves are unsure.", "The remaining notes are on the crystal's structure and ground state.", "Started from a learned potential's guess instead, DFT relaxes the crystal into another form, with space group P2_1/m and 26.60 Å³ per atom, which is 33 meV per atom lower, and which the energy above the hull doesn't count.", "Spin–orbit coupling takes the ground state's density of states at the Fermi level from 0.27 to 0.33 per eV per atom."]}, "run_times": {"this_property": ["The learned potential PET-OMat, first guess at the structure, which DFT may not use (14 atoms): 14 s on 4 vCPUs (AMD EPYC).", "The learned potential PET-OMat, screening and relaxations of candidate slabs, 3 runs (at most 112 atoms): from 42 s (1 face) to 7.2 min (15 faces) on 16 vCPUs (AMD EPYC), summing to 9.1 min.", "r²SCAN+rVV10 relaxation in a fixed cell, 3 runs (cell with vacuum): from 27 s (14 atoms, 50 k-points, 9 steps) to 2.4 min (56 atoms, 20 k-points, 8 steps) on 16 vCPUs (AMD EPYC), summing to 3.5 min.", "r²SCAN+rVV10 relaxation in a fixed cell (56 atoms, 15 k-points, cell with vacuum, 18 steps): 20 s on one H100 GPU.", "r²SCAN+rVV10 single point, 7 runs: from 14 s (14 atoms, 98 k-points, cell with vacuum) to 5.5 min (56 atoms, 28 k-points, cell with vacuum) on 16 vCPUs, summing to 11 min.", "r²SCAN+rVV10 single point with band energies (56 atoms, 28 k-points, bands at 17 k-points, cell with vacuum): 4.2 min on 16 vCPUs (AMD EPYC).", "Together these used 7.4 vCPU-hours and 20 s of an H100.", "These runs were for 4 cuts of its faces together."]}}